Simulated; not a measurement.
{"what": "The passage of one Na atom through graphene with a divacancy.", "series": ["Metals through graphene with a divacancy (the metal changes)", "Na through openings in graphene (the opening changes)", "Na through sheets with a divacancy (the sheet changes)"], "method": "Plane-wave PAW DFT in our DFT code, with a smooth cutoff about 390 eV, Gaussian smearing of 0.05 eV, a dipole correction and a search for lower electronic states at each minimum and top. Structures, and every value that names no other method, are from r²SCAN+rVV10 on a shifted 2×2 k-mesh, at its own lattice constant. The values of HSE06+rVV10, rev-vdW-DF2, RPBE are single points at those structures, and not their own minima or saddles. HSE06's rVV10 has our DFT code's own fitted damping. RPBE has no dispersion. Each value under energies includes the change that r²SCAN+rVV10 gave on a shifted 4×4 k-mesh. The periodic cell is neutral, with one guest, and the sheet free-standing, with no substrate, metal film or field. Energies are static, with no zero-point or thermal terms, and with collinear spin and no spin–orbit coupling.", "search": "The learned potential PET-MAD-S 1.6 proposed the structures: it dropped the atom on up to ten spots of each face (or of one, where they're alike) and put it at 16 random places in the sheet, all within 2.5 Å of the defect's middle, and relaxed 11 ways through, of which 1 had its minima relaxed in DFT. The minima and tops given here were then relaxed in r²SCAN+rVV10, with every atom free and the cell fixed, the tops by a climbing elastic band. The atom was also dropped into the widest channel in r²SCAN+rVV10 itself. The path is the lowest over all those hops, which may be joined through copies by symmetry. Hops that looked far lower than the highest weren't climbed. No path was tried on which the atom stays behind in place of one of the sheet's, so a lower route may exist.", "lab_check": "The barriers are unchecked, as we found no measured one for a metal's passage through a known opening. Against related measurements, mostly on supported sheets or bulk crystals, r²SCAN+rVV10 missed two of our marks. Taking a top under the free atom's energy plus 0.3 eV as passable, it gave 4 of 5 reported outcomes (3 of them inferred with DFT's help), but not the only one that was blocked, Au at bilayer silica. For K on graphene it gave a binding 46% (0.46 eV) stronger, and a height just over 7% lower, than those on graphite, against marks of 25% and 7%. It met our marks on 6 bond lengths in graphene's holes (1.2% off on average; 4 are EXAFS fits of N-doped carbon powders) and on adatoms' sites and magnetism (5 of 6 right, but not Co's site).", "known_errors": "The search can miss a lower path or minimum. A second one, with other random starts and twice the effort, moved 5 of 58 random cases' barriers by over 0.1 eV: one down by 0.4 eV (53%), and four up by 8 to 14%. Another learned potential led DFT to a barrier over 0.1 eV lower in 2 of 27 (by 4 to 5%), and to such a deeper minimum in 1 of 28 (by 7% of its binding). Cells about twice as large moved 10 barriers by 0.05 eV on average (1.5% of their mean, but 45% of the smallest), and their binding energies by up to 7%, though the cases that depend most on the k-mesh weren't among them. In 4 cases VASP, on the same structures, differed by up to 0.02 eV in the barrier (at most 8%) and up to 0.13 eV in the binding energy (29% of that one).", "definitions": "A minimum counts if the guest has pulled none of the sheet's atoms from its place and lies within 3.3 Å of the defect's axis, or else only where no other was found. A landing is the lowest such one that an atom dropped from that side relaxed into, which can lie within the sheet, or at which the proposed paths stopped at over 0.5 Å from the middle on that side, if the way from there has the same top. A barrier is the path's top over that landing, so it leaves out the energy to get away again afterwards. The binding energy is the free atom's and the empty sheet's, less that of the deepest minimum that counts, which needn't lie on the path. A height is over the sheet's middle plane, as that lies about the atom. The solid metal is bcc Na.", "empty_sheet": {"cell": "C70", "unstrained_lattice_constant_A": 2.455, "faces_are_alike": true, "widest_straight_channel_radius_to_the_nuclei_A": 1.77, "buckling_A": 0.01, "cell_moment_muB": {"r²SCAN+rVV10": 0.0, "HSE06+rVV10": 0.0, "rev-vdW-DF2": 0.0, "RPBE": 0.0}, "work_function_of_the_upper_face_eV": 4.47, "about": "This is the lowest form that was found from starts near the plain cut. One whose atoms have hopped to other sites could be lower.", "largest_move_as_the_opening_relaxed_A": 0.34}, "free_atom_moment_muB": {"r²SCAN+rVV10": 1.0, "HSE06+rVV10": 1.0, "rev-vdW-DF2": 1.0, "RPBE": 1.0}, "energies": {"barrier_from_above_eV": {"r²SCAN+rVV10": 4.07, "HSE06+rVV10": 4.24, "rev-vdW-DF2": 4.53, "RPBE": 4.99}, "binding_energy_eV": {"r²SCAN+rVV10": 2.03, "HSE06+rVV10": 1.95, "rev-vdW-DF2": 1.77, "RPBE": 1.51}, "top_over_the_free_atom_eV": {"r²SCAN+rVV10": 2.04, "HSE06+rVV10": 2.3, "rev-vdW-DF2": 2.76, "RPBE": 3.48}, "deepest_minimum_over_the_solid_metal_eV": {"r²SCAN+rVV10": -0.89}, "top_over_the_solid_metal_eV": {"r²SCAN+rVV10": 3.17}, "deepest_minimum_over_an_adatom_on_the_perfect_sheet_eV": {"r²SCAN+rVV10": -1.1, "HSE06+rVV10": -1.15, "rev-vdW-DF2": -1.06, "RPBE": -1.07}, "top_over_an_adatom_on_the_perfect_sheet_eV": {"r²SCAN+rVV10": 2.97, "HSE06+rVV10": 3.1, "rev-vdW-DF2": 3.47, "RPBE": 3.92}}, "agreement": {"barrier_from_above": "The 4 functionals span 0.92 eV (23% of r²SCAN+rVV10's value), and agree on the sign.", "binding_energy": "The 4 functionals span 0.52 eV (26% of r²SCAN+rVV10's value), and agree on the sign.", "top_over_the_free_atom": "The 4 functionals span 1.44 eV (71% of r²SCAN+rVV10's value), and agree on the sign."}, "rates": {"about": "log₁₀ of the passages a second of an atom at the upper landing, by Arrhenius's law with an assumed, and not calculated, attempt frequency of 10¹³ per second. It leaves out getting away on the far side, and the atom's leaving by easier ways.", "at_100_C": {"r²SCAN+rVV10": -42.0, "HSE06+rVV10": -44.3, "rev-vdW-DF2": -48.2, "RPBE": -54.4, "spread_in_decades": 12.4}, "at_400_C": {"r²SCAN+rVV10": -17.5, "HSE06+rVV10": -18.7, "rev-vdW-DF2": -20.9, "RPBE": -24.4, "spread_in_decades": 6.9}}, "landing_from_above": {"height_A": 1.9, "nearest_neighbours_A": {"C": [2.58, 2.59, 2.59, 2.59]}, "guest_hirshfeld_moment_muB": 0.0, "guest_bader_charge_e": 0.91, "largest_move_of_a_sheet_atom_A": 0.04, "cell_moment_muB": {"r²SCAN+rVV10": 0.0, "HSE06+rVV10": 0.0, "rev-vdW-DF2": 0.0, "RPBE": 0.0}, "work_function_of_the_upper_face_eV": 3.68}, "top_of_the_path": {"height_A": 0.0, "nearest_neighbours_A": {"C": [2.06, 2.06, 2.06, 2.06, 2.55, 2.56, 2.57, 2.58]}, "guest_hirshfeld_moment_muB": 0.04, "guest_bader_charge_e": 0.79, "sheet_bonds_opened": ["C–C from 1.81 to 2.68 Å", "C–C from 1.81 to 2.78 Å"], "largest_move_of_a_sheet_atom_A": 0.53, "cell_moment_muB": {"r²SCAN+rVV10": 1.0, "HSE06+rVV10": 1.0, "rev-vdW-DF2": 1.0, "RPBE": 1.0}, "work_function_of_the_upper_face_eV": 4.23, "energy_of_bending_the_sheet_alone_eV": 2.73}, "path": {"about": "From above to below, in r²SCAN+rVV10, without the finer mesh. Energies count from the landing from above, and the images' include the smearing's entropy.", "steps": [{"minimum_eV": 0.0, "height_A": 1.9, "nearest_neighbours_A": {"C": [2.58, 2.59, 2.59, 2.59]}}, {"hop": "climbed", "top_eV": 4.12, "images_height_A": [1.9, 1.68, 1.08, 0.0, -1.09, -1.7, -1.9], "images_eV": [0.0, 0.45, 1.95, 4.12, 1.94, 0.46, 0.0], "images_cell_moment_muB": [0.0, 0.0, 1.0, 1.0, 1.0, 0.0, 0.0]}, {"minimum_eV": 0.0, "height_A": -1.9, "nearest_neighbours_A": {"C": [2.58, 2.59, 2.59, 2.59]}}], "crosses_this_far_from_the_axis_A": 0.0}, "structures": {"about": "Cartesian positions in Å, from r²SCAN+rVV10, of the guest and of 24 of the sheet's atoms about its way.", "cell": [[14.728, 0.0, 0.0], [-7.364, 12.755, 0.0], [0.0, 0.0, 14.0]], "empty": ["C -1.94 2.46 0.00", "C -0.87 1.54 0.00", "C -1.89 3.87 0.00", "C 1.89 -3.87 0.01", "C 0.87 -1.54 0.00", "C 1.94 -2.46 0.00", "C 1.77 0.02 0.00", "C 3.10 -0.45 0.00", "C 0.43 2.20 0.00", "C 1.69 1.48 0.00", "C 0.53 3.72 0.00", "C 3.20 -1.84 0.01", "C 4.29 0.30 0.00", "C 2.95 2.32 0.00", "C 4.23 1.71 0.00", "C -4.29 -0.30 0.00", "C -2.95 -2.32 0.00", "C -3.10 0.45 0.00", "C -1.77 -0.02 0.00", "C -3.20 1.84 0.00", "C -0.53 -3.72 0.00", "C 0.64 -4.52 0.00", "C -1.69 -1.48 0.00", "C -0.43 -2.20 0.00"], "landing_from_above": ["Na 0.00 0.00 1.90", "C -1.95 2.45 0.01", "C -0.89 1.51 0.00", "C -1.89 3.86 0.01", "C 1.89 -3.86 0.00", "C 0.89 -1.51 0.00", "C 1.95 -2.45 0.00", "C 1.76 -0.02 0.00", "C 3.10 -0.46 0.00", "C 0.44 2.20 0.00", "C 1.68 1.48 -0.01", "C 0.53 3.71 0.00", "C 3.21 -1.85 0.00", "C 4.29 0.30 0.00", "C 2.95 2.32 0.00", "C 4.23 1.71 0.00", "C -4.29 -0.30 0.01", "C -2.95 -2.32 0.00", "C -3.10 0.46 0.01", "C -1.76 0.02 0.00", "C -3.21 1.85 0.01", "C -0.53 -3.71 0.00", "C 0.64 -4.52 0.00", "C -1.68 -1.48 0.00", "C -0.44 -2.20 -0.01"], "top_of_the_path": ["Na 0.03 -0.01 0.01", "C -1.88 2.52 0.15", "C -0.68 1.89 0.34", "C -1.86 3.93 0.10", "C 1.86 -3.94 -0.10", "C 0.67 -1.96 -0.22", "C 1.89 -2.52 -0.10", "C 2.04 0.41 0.24", "C 3.13 -0.38 0.11", "C 0.57 2.49 0.26", "C 1.84 1.76 0.25", "C 0.61 3.91 0.15", "C 3.11 -1.80 0.00", "C 4.34 0.35 0.09", "C 3.08 2.49 0.16", "C 4.31 1.77 0.12", "C -4.34 -0.35 -0.09", "C -3.08 -2.48 -0.14", "C -3.12 0.37 -0.13", "C -1.98 -0.36 -0.31", "C -3.10 1.79 0.01", "C -0.61 -3.91 -0.16", "C 0.62 -4.61 -0.12", "C -1.87 -1.74 -0.24", "C -0.61 -2.48 -0.23"]}, "run_times": ["relaxation with r²SCAN+rVV10 in our DFT code (2 atoms): 4 s on 8 vCPUs (AMD EPYC).", "starting structures, relaxed by the learned potential PET-MAD-S 1.6 (70 atoms): 71 s on 4 vCPUs (AMD EPYC).", "r²SCAN+rVV10 relaxations in our DFT code, with searches for lower electronic states, 22 runs (70 to 71 atoms): 85 to 387 s each on 16 vCPUs (AMD EPYC).", "a search for resting places and paths, by the learned potential PET-MAD-S 1.6 (71 atoms): 556 s on 8 vCPUs (AMD EPYC).", "r²SCAN+rVV10 climbing elastic band in our DFT code, with a search for lower electronic states at its top, 2 runs (71 atoms): 434 to 1,805 s each on 16 vCPUs (AMD EPYC).", "single points in our DFT code, with searches for lower electronic states, by r²SCAN+rVV10, rev-vdW-DF2, RPBE, 4 runs (1 to 71 atoms): 38 to 894 s each on 16 vCPUs (AMD EPYC, Intel Xeon).", "HSE06+rVV10 single point in our DFT code, started from r²SCAN+rVV10's, with searches for lower electronic states, 4 runs (1 to 71 atoms): 14 to 52 s each on one H200.", "single points in our DFT code, with searches for lower electronic states, by r²SCAN+rVV10 (70 atoms): 211 s on 16 vCPUs (Intel Xeon).", "r²SCAN+rVV10 relaxation of the solid metal in our DFT code (1 atoms): 13 s on 8 vCPUs (AMD EPYC)."]}